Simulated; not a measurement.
{"formula": "SrYF5", "space_group": "C2/c", "property": "relaxed structure and formation energy", "method": {"name": "r²SCAN", "program": "dft", "known_error": "On oxides and halides in our tests, it missed measured formation enthalpies by 0.07 eV per atom and volumes by 1% on average. Its competing phases and elements may have used any of our builds. Put on one zero, their energies agreed within 0.13 meV per atom in nine of ten, but about one magnetic run in fifty ended in another state."}, "notes": ["The hull is built from a list of measured and predicted phases of these elements, in the same method. Most of those were relaxed by a learned potential and then loosely by DFT, which in a few left the potential's cell as it was.", "In our tests the cohesive energies of 22 transition metals missed by 0.4 eV per atom on average, and a compound carries its elements' errors in proportion.", "A label such as F1 counts that element's sites, in the structure's order.", "The formation energy is relative to fcc Sr (ferromagnetic in r²SCAN, unlike the real metal; the moments lower that metal by about 8 meV per Sr atom), hcp Y (ferromagnetic in r²SCAN, unlike the real metal; the moments lower that metal by about 40 meV per Y atom) and F₂ molecules.", "Our list of phases has no other structure of this formula, so none was compared.", "The gap of a halide in r²SCAN is typically 25 to 35% too narrow, by our tests."], "caution": "Some of these results are doubtful; see the notes after them.", "values": {"formation_energy_eV_per_atom": -4.386, "energy_above_hull_meV_per_atom": 16, "cohesive_energy_eV_per_atom": 5.86, "band_gap_eV": 8.04, "gap_is_direct": true, "least_direct_gap_eV": 8.04, "density_g_per_cm3": 4.74, "volume_Å3_per_atom": 13.59, "magnetic_order": "none", "dimensions_of_bonding": 3, "is_polar": false, "nearest_neighbours_Å": {"Y–F": 2.24, "Sr–F": 2.53}, "neighbours": {"Sr": "10 F (8 at 2.53 to 2.62 and 2 at 2.95 Å)", "Y": "8 F (2 at 2.24 and 6 at 2.27 Å) [YF₈ square antiprism]", "F1": "2 Y at 2.27 Å (141° apart) and 2 Sr at 2.95 Å", "F2": "1 Y at 2.27 Å and 3 Sr (1 at 2.53, 1 at 2.54 and 1 at 2.62 Å)", "F3": "2 Y at 2.24 and 2.27 Å (110° apart) and 1 Sr at 2.56 Å"}, "shortest_distances_of_other_pairs_Å": {"Y–Y": 3.71, "Sr–Y": 3.8}, "lowest_mixture_of_other_formulas": [{"formula": "Sr4Y3F17", "space_group": "P1", "share_of_atoms": 0.857, "formation_energy_eV_per_atom": -4.388, "structure_is_by_analogy": true}, {"formula": "YF3", "space_group": "Pnma", "share_of_atoms": 0.143, "formation_energy_eV_per_atom": -4.486, "structure_is_from": "the Materials Project"}], "energy_above_that_mixture_meV_per_atom": 16}, "structure": {"cell": {"a": 4.289, "b": 15.66, "c": 5.673, "beta": 93.2}, "sites": [["Sr", "4e", 0, 0.1766, 0.25], ["Y", "4e", 0, 0.4239, 0.25], ["F", "4e", 0, 0.8757, 0.25], ["F", "8f", 0.0081, 0.3106, 0.0007], ["F", "8f", 0.2354, 0.4617, 0.6028]], "relaxed_in": "r²SCAN", "before_relaxation": {"source": "a calculated one, made by putting other elements into a structure from the Materials Project or the Crystallography Open Database and relaxing it with the learned potential PET-OMat", "space_group": "C2/c", "cell": {"a": 4.33, "b": 15.832, "c": 5.767, "beta": 93.28}, "sites": [["Sr", "4e", 0, 0.1764, 0.25], ["Y", "4e", 0, 0.4245, 0.25], ["F", "4e", 0, 0.878, 0.25], ["F", "8f", 0.0084, 0.3111, 0.0033], ["F", "8f", 0.2315, 0.4613, 0.6019]]}}, "notes_on_the_results": {"notes": ["A learned potential took the relaxation's first steps, and DFT finished it. Its relaxation looked for no distortion of lower symmetry, except any that an order of spins or orbitals brings. A separate calculation of its harmonic phonons, in the same method, gave an imaginary mode. That may mean that the crystal would distort at 0 K. These values are for the structure as given.", "Through its 10 F, Sr shares faces with 2 Y, edges with 6 Sr and 3 Y, and corners with 2 Sr and 2 Y. Through its 8 F, Y shares faces with 2 Sr, edges with 3 Sr and 2 Y, and corners with 2 Sr and 2 Y.", "The relaxed crystal is itself among the listed phases, one built by analogy with a form of BaYF₅.", "No moments survive from a start with parallel spins.", "The band gap is direct, at Γ."]}, "run_times": {"relaxation_and_ground_state": ["The learned potential PET-MAD, first guess at the structure, which DFT may not use (14 atoms): 17 s on 4 vCPUs (AMD EPYC).", "r²SCAN single point, 2 runs (14 atoms): 11 s (48 k-points, spin-polarised) and 26 s (216 k-points) on 4 vCPUs (AMD EPYC).", "r²SCAN relaxation (14 atoms, 48 k-points, 5 steps): 17 s on 4 vCPUs (AMD EPYC).", "r²SCAN single point with band energies (14 atoms, 48 k-points, bands at 94 k-points): 9 s on 16 vCPUs (AMD EPYC).", "r²SCAN single point with band energies (14 atoms, 48 k-points, bands at 5 k-points): 13 s on 4 vCPUs (AMD EPYC).", "Together these used 8.0 vCPU-minutes."]}}